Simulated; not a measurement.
{"formula": "K2Ce2NpS6", "space_group": "C2/m", "property": "band gap", "method": {"name": "HSE06, without phonons or spin–orbit coupling", "program": "dft", "known_error": "We have no test on such magnets, and in our tests on four magnetic dioxides of actinides HSE06 missed the measured gap by 0.3 eV on average."}, "notes": ["The least direct gap is taken within one spin.", "Spin–orbit coupling, which is left out, splits a partly filled f shell, and may change this gap markedly.", "Coordinates of k are in the reciprocal axes of the conventional cell.", "The remaining notes are on the crystal's structure and ground state.", "r²SCAN leaves the 4f electron of trivalent Ce at the Fermi level, which can make an insulator a metal. A partly filled 4f shell has several states in r²SCAN, and a calculation can end in one that is up to 0.1 eV per atom above the lowest.", "A partly filled 5f shell has several states in r²SCAN, and a calculation can end in one that is up to 0.1 eV per atom above the lowest, with another gap and another ranking of the magnetic orders.", "The ground state's moments on neptunium are the spins alone, without the orbital moments that spin–orbit coupling brings. The real moments on neptunium, and their order, may be quite different, or they may vanish.", "r²SCAN puts the filled 5f levels of neptunium too high and the empty ones too low, so the real gap may be much wider than r²SCAN's.", "r²SCAN+rVV10 can choose the wrong magnetic order, or give one to a crystal that really has none."], "caution": "The crystal's structure or ground state is in some doubt; see the notes after the results.", "values": {"band_gap_eV": 2.33, "gap_type": "indirect, but nearly direct", "valence_top_at": "Γ", "conduction_bottom_at": "zone-boundary point k = (0.5, 0.5, −0.5)", "least_direct_gap_eV": 2.36, "least_direct_gap_at": "zone-boundary point k = (0.5, 0.5, −0.5)", "band_gap_with_spin_orbit_eV": null}, "structure": {"cell": {"a": 7.205, "b": 12.372, "c": 7.703, "beta": 108.28}, "sites": [["K", "4g", 0, 0.17, 0], ["Ce", "4h", 0, 0.3346, 0.5], ["Np", "2c", 0, 0, 0.5], ["S", "4i", 0.2477, 0, 0.2986], ["S", "8j", 0.2264, 0.1618, 0.7007]], "relaxed_in": "r²SCAN+rVV10", "starting_structure": "a calculated one from the Alexandria database"}, "ground_state": {"method": "r²SCAN+rVV10", "program": "dft", "energy_above_hull_meV_per_atom": 43, "band_gap_eV": 0.14, "band_gap_with_spin_orbit_eV": 0.1, "magnetic_order": "ferromagnetic", "kind_of_order_is_decided_in_this_method": false}, "notes_on_the_results": {"notes": ["Both edges belong to the majority spin.", "HSE06 with spin–orbit coupling isn't set up here for magnets. The change that the coupling makes in r²SCAN+rVV10 would leave a gap of 2.29 eV, but what it does to this partly filled shell there needn't hold in HSE06.", "The remaining notes are on the crystal's structure and ground state.", "The magnetic order is undecided, since the states that were compared may fill their orbitals differently."]}, "run_times": {"this_property": ["HSE06 single point with band energies, 2 runs (11 atoms, 3×3×3 k-mesh, bands at 7 k-points, spin-polarised): 4.5 to 8.0 min each on 16 vCPUs (Intel Xeon).", "PBEsol+U single point, 2 runs (11 atoms, 8 k-points, spin-polarised): 23 s to 2.2 min each on 4 vCPUs (Intel Xeon).", "PBEsol+U search for the lowest filling of the orbitals (11 atoms, 8 k-points, spin-polarised, light settings): 5.9 min on 4 vCPUs (Intel Xeon).", "Together these used 3.9 vCPU-hours."]}}